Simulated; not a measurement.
{"material": "NiGe on O-terminated diamond(001)", "family": "contacts to diamond", "design": {"semiconductor": "diamond", "face": "(001)", "contact": "NiGe", "termination": "O"}, "name": "NiGe on O-terminated diamond(001)", "semiconductor": "diamond", "semiconductor_face": "(001)", "contact": "NiGe", "contact_structure": "MnP type", "contact_space_group": "Pnma", "spin": "none, so any magnetic order is left out", "terminating_element": "O", "segregated_element": null, "method": "Periodic cells of alternating semiconductor and contact, each with two interfaces and its own orientation of the contact, which takes the strain. The learned potential PET-MAD chose each cell's endings and arrangement. Our DFT code then relaxed all but the semiconductor's middle in r²SCAN (PAW, 480 eV). A barrier joins r²SCAN's Fermi level to the bulk's HSE06 band edges through the electrostatic potential in that middle, with spin–orbit coupling in the valence edge. It and the interface energy are means of the cell's two interfaces. The interface energy is against the bulk semiconductor and the strained contact, whose strain energy is the learned potential's, at the chemical potentials given, which are in the middle of any range that is left free, and against the pure element for any added atoms. That with no reservoir has each cell at the potentials that favour it least, of those that the two crystals allow. A relaxation has settled once its forces are under 0.12 eV/Å and the next step promises under 0.03 eV, or once they are under 0.35 eV/Å and two steps have gained under 0.03 eV.", "check_against_measurements": {"summary": "This method failed its comparison with measurements on such contacts. Against published hole barriers of 38 contacts on bare or terminated diamond, it was 0.62 eV off (root mean square), and 0.31 eV too high on average. The difference between two contacts or terminations was 0.66 eV off, which ties with the 0.67 eV of predicting none. Compounds and interface energies are unchecked. That comparison came before terminated faces were made to keep their order, and a rerun of most of those cases was no better. The calculated gap is 5.30 eV, against a measured 5.47 (as quoted by Baumann and Nemanich, Journal of Applied Physics 83, 2072, 1998). So these values are this method's, and aren't known to be a real contact's.", "properties": {}}, "notes": ["with one cell, the barrier is that of the arrangement found, and another search could give a different one", "the interface energy includes the added atoms' binding, against their own gas or crystal, so it can be negative", "every interface is clean and at 0 K; the search lets the outer 3 to 4 Å of each crystal mix, which for a reactive metal can take up most or all of the contact, as that may be only 11 Å thick", "the search is short and can miss the lowest arrangement, and the barriers have no image lowering or band bending", "the k-mesh is shifted to leave out the zone's centre, so states at a band's very edge aren't sampled; a negative barrier means that the Fermi level lies in the band, and its size is rough", "VASP supplied the band edges' small steps from the k-mesh to the true extrema, and the spin–orbit shift", "each face has one terminating atom for each of its outer atoms, and the search favoured arrangements that keep that layer on it under the contact"], "electron_barrier_eV": 3.29, "hole_barrier_eV": 2.01, "hse06_band_gap_eV": 5.3, "interface_energy_J_per_m2": -0.7, "interface_energy_with_no_reservoir_J_per_m2": -0.58, "values_are": "means over the cells", "cells_without_a_result": 0, "barrier_standard_error_eV": 0.52, "barrier_standard_error_is": "from the 0.52 eV by which such a contact's cells usually scatter", "chemical_potentials_against_the_elements_eV": {"C": 0.0, "Ni": -0.26, "Ge": -0.26}, "cells": [{"contact_face": "(001)", "contact_strains_percent": [-2.7, -5.2], "area_angstrom2": 50.7, "formula": "C176Ge33Ni36O16", "electron_barrier_eV": 3.29, "hole_barrier_eV": 2.01, "interface_energy_J_per_m2": -0.7, "k_mesh": [6, 4, 1], "largest_force_eV_per_angstrom": 0.317, "relaxation_settled": true, "thickest_mixed_layer_angstrom": 0.0, "contact_atoms": 69, "contact_atoms_over_3.6_angstrom_from_the_semiconductors": 59, "structure_from_the_learned_potential": {"lattice_angstrom": [[5.035, 0.0, 0.0], [0.0, 10.071, 0.0], [0.837, 4.57, 40.717]], "species": ["Ge", "Ge", "Ge", "Ge", "Ge", "Ge", "Ni", "Ni", "Ni", "Ni", "Ni", "Ni", "Ge", "Ge", "Ge", "O", "O", "O", "O", "O", "O", "O", "O", "C", "C", "C", "C", "C", "C", "C", "C", "C", "C", "C", "C", "C", "C", "C", "C", "C", "C", "C", "C", "C", "C", "C", "C", "C", "C", "C", "C", "C", "C", "C", "C", "C", "C", "C", "C", "C", "C", "C", "C", "C", "C", "C", "C", "C", "C", "C", "C", "C", "C", "C", "C", "C", "C", "C", "C", "C", "C", "C", "C", "C", "C", "C", "C", "C", "C", "C", "C", "C", "C", "C", "C", "C", "C", "C", "C", "C", "C", "C", "C", "C", "C", "C", "C", "C", "C", "C", "C", "C", "C", "C", "C", "C", "C", "C", "C", "C", "C", "C", "C", "C", "C", "C", "C", "C", "C", "C", "C", "C", "C", "C", "C", "C", "C", "C", "C", "C", "C", "C", "C", "C", "C", "C", "C", "C", "C", "C", "C", "C", "C", "C", "C", "C", "C", "C", "C", "C", "C", "C", "C", "C", "C", "C", "C", "C", "C", "C", "C", "C", "C", "C", "C", "C", "C", "C", "C", "C", "C", "C", "C", "C", "C", "C", "C", "C", "C", "C", "C", "C", "C", "C", "C", "C", "C", "C", "C", "O", "O", "O", "O", "O", "O", "O", "O", "Ni", "Ni", "Ni", "Ni", "Ni", "Ni", "Ge", "Ge", "Ge", "Ge", "Ge", "Ge", "Ni", "Ni", "Ni", "Ni", "Ni", "Ni", "Ge", "Ge", "Ge", "Ge", "Ge", "Ge", "Ni", "Ni", "Ni", "Ni", "Ni", "Ni", "Ge", "Ge", "Ge", "Ge", "Ge", "Ge", "Ni", "Ni", "Ni", "Ni", "Ni", "Ni", "Ge", "Ge", "Ge", "Ge", "Ge", "Ge", "Ni", "Ni", "Ni", "Ni", "Ni", "Ni"], "cartesian_positions_angstrom": [[0.734, 9.644, -14.768], [0.734, 2.966, -14.765], [0.609, 6.303, -14.615], [2.705, 4.698, -13.674], [2.709, 7.907, -13.671], [2.783, 1.268, -13.713], [4.214, 9.574, -13.093], [4.212, 3.032, -13.091], [4.194, 6.297, -12.765], [1.654, 9.668, -12.554], [1.653, 2.938, -12.552], [1.556, 6.304, -12.456], [0.132, 1.266, -11.968], [4.993, 8.144, -11.389], [4.991, 4.455, -11.381], [1.239, 8.734, -10.175], [1.244, 3.852, -10.18], [3.772, 8.742, -10.152], [3.771, 3.844, -10.151], [0.001, 1.257, -9.738], [2.522, 1.265, -9.69], [0.004, 6.296, -9.656], [2.513, 6.294, -9.636], [1.28, 1.257, -8.877], [3.76, 1.26, -8.877], [0.844, 3.794, -8.872], [0.841, 8.793, -8.868], [4.193, 8.793, -8.865], [4.195, 3.796, -8.865], [3.762, 6.295, -8.817], [1.274, 6.292, -8.815], [1.221, 2.526, -8.034], [3.817, 10.062, -8.033], [1.219, 10.064, -8.04], [3.816, 2.529, -8.03], [1.222, 7.554, -7.992], [3.82, 5.03, -7.989], [1.224, 5.028, -7.99], [3.814, 7.558, -7.992], [2.518, 10.04, -7.17], [2.518, 2.542, -7.166], [2.519, 7.579, -7.14], [2.521, 5.01, -7.138], [0.002, 2.491, -7.094], [5.038, 0.028, -7.094], [-0.001, 7.524, -7.063], [0.002, 5.064, -7.066], [2.52, 1.253, -6.269], [2.516, 6.295, -6.243], [2.518, 3.775, -6.242], [2.52, 8.812, -6.239], [5.034, 8.818, -6.214], [5.034, 3.774, -6.214], [5.036, 1.258, -6.209], [0.001, 6.294, -6.182], [1.267, 1.26, -5.348], [3.77, 1.258, -5.345], [1.263, 3.771, -5.342], [1.262, 8.82, -5.342], [3.774, 8.817, -5.336], [3.771, 3.772, -5.337], [3.767, 6.296, -5.33], [1.267, 6.296, -5.329], [1.267, 10.075, -4.451], [3.77, 0.003, -4.45], [1.265, 5.033, -4.449], [3.772, 2.515, -4.451], [1.264, 2.516, -4.452], [3.77, 5.036, -4.448], [1.266, 7.558, -4.448], [3.77, 7.552, -4.446], [2.518, 7.553, -3.561], [2.518, 0.0, -3.561], [2.518, 2.518, -3.561], [2.518, 5.036, -3.561], [0.0, 7.553, -3.561], [0.0, 0.0, -3.561], [0.0, 2.518, -3.561], [5.036, 5.036, -3.561], [2.518, 8.812, -2.67], [2.518, 1.259, -2.67], [2.518, 3.777, -2.67], [2.518, 6.294, -2.67], [0.0, 8.812, -2.67], [0.0, 1.259, -2.67], [5.036, 3.777, -2.67], [5.036, 6.294, -2.67], [3.777, 6.294, -1.78], [3.777, 8.812, -1.78], [3.777, 1.259, -1.78], [3.777, 3.777, -1.78], [1.259, 6.294, -1.78], [1.259, 8.812, -1.78], [1.259, 1.259, -1.78], [1.259, 3.777, -1.78], [3.777, 7.553, -0.89], [3.777, 10.071, -0.89], [3.777, 2.518, -0.89], [3.777, 5.036, -0.89], [1.259, 7.553, -0.89], [1.259, 10.071, -0.89], [1.259, 2.518, -0.89], [1.259, 5.036, -0.89], [0.0, 5.036, 0.0], [0.0, 7.553, 0.0], [0.0, 0.0, 0.0], [0.0, 2.518, 0.0], [2.518, 5.036, 0.0], [2.518, 7.553, 0.0], [2.518, 0.0, 0.0], [2.518, 2.518, 0.0], [0.0, 6.294, 0.89], [0.0, 8.812, 0.89], [0.0, 1.259, 0.89], [5.036, 3.777, 0.89], [2.518, 6.294, 0.89], [2.518, 8.812, 0.89], [2.518, 1.259, 0.89], [2.518, 3.777, 0.89], [1.259, 3.777, 1.78], [1.259, 6.294, 1.78], [1.259, 8.812, 1.78], [1.259, 1.259, 1.78], [3.777, 3.777, 1.78], [3.777, 6.294, 1.78], [3.777, 8.812, 1.78], [3.777, 1.259, 1.78], [1.259, 5.036, 2.67], [1.259, 7.553, 2.67], [1.259, 0.0, 2.67], [1.259, 2.518, 2.67], [3.777, 5.036, 2.67], [3.777, 7.553, 2.67], [3.777, 0.0, 2.67], [3.777, 2.518, 2.67], [2.518, 2.518, 3.561], [2.518, 5.036, 3.561], [2.518, 7.553, 3.561], [2.518, 0.0, 3.561], [5.036, 2.518, 3.561], [5.036, 5.036, 3.561], [5.036, 7.553, 3.561], [0.0, 0.0, 3.561], [-0.001, 8.816, 4.449], [2.515, 6.294, 4.448], [5.036, 6.292, 4.448], [5.034, 3.777, 4.45], [2.518, 1.262, 4.45], [-0.004, 1.257, 4.451], [2.515, 8.809, 4.448], [2.52, 3.778, 4.447], [1.258, 8.817, 5.34], [3.776, 8.813, 5.334], [1.258, 6.29, 5.336], [1.257, 1.263, 5.336], [3.775, 3.771, 5.338], [1.261, 3.774, 5.334], [3.774, 1.254, 5.342], [3.774, 6.292, 5.334], [3.776, 7.553, 6.221], [1.26, 5.031, 6.224], [1.256, 10.077, 6.228], [1.254, 7.551, 6.217], [3.778, 5.031, 6.226], [3.776, 2.515, 6.231], [3.771, 10.066, 6.23], [1.263, 2.52, 6.231], [-0.002, 7.539, 7.109], [-0.005, -0.001, 7.106], [2.517, 5.036, 7.098], [2.515, 7.567, 7.104], [2.521, 2.504, 7.122], [5.035, 2.529, 7.12], [0.0, 5.033, 7.126], [2.515, 10.072, 7.132], [-0.01, 8.782, 7.969], [5.035, 1.283, 7.977], [2.517, 6.324, 7.968], [2.526, 3.75, 7.976], [-0.004, 6.268, 8.033], [2.513, 1.23, 8.041], [2.509, 8.838, 8.031], [5.04, 3.805, 8.037], [1.21, 8.814, 8.892], [1.296, 6.291, 8.884], [1.216, 1.257, 8.908], [3.805, 8.818, 8.9], [3.736, 6.288, 8.904], [1.298, 3.785, 8.905], [3.815, 1.249, 8.91], [3.75, 3.783, 8.914], [1.242, 7.552, 9.722], [3.78, 7.557, 9.722], [1.25, 2.522, 9.75], [1.666, 5.053, 9.749], [3.782, 2.515, 9.747], [0.839, 10.059, 9.751], [3.366, 5.037, 9.778], [4.186, 10.06, 9.776], [-0.006, 7.532, 10.554], [2.53, 2.499, 10.568], [2.53, 7.574, 10.559], [0.01, 2.535, 10.595], [1.243, 5.015, 11.024], [1.261, 0.025, 11.025], [3.799, 0.024, 11.083], [3.742, 5.006, 11.087], [2.488, 9.168, 12.299], [2.459, 5.634, 12.369], [0.04, 9.612, 12.438], [0.017, 5.763, 12.422], [2.587, 2.54, 12.545], [0.044, 2.341, 12.722], [1.328, 7.496, 13.485], [1.294, 4.092, 13.661], [1.577, 0.82, 13.666], [3.706, 9.142, 14.309], [3.684, 5.876, 14.34], [3.653, 2.519, 14.554], [5.054, 0.782, 15.409], [-0.002, 7.512, 15.45], [5.01, 4.23, 15.547], [2.533, 7.535, 15.698], [2.564, 0.713, 15.83], [2.525, 4.251, 15.804], [1.107, 5.901, 16.747], [1.084, 9.166, 16.718], [1.135, 2.482, 16.696], [3.98, 7.529, 17.615], [4.064, 0.811, 17.629], [3.998, 4.162, 17.686], [2.583, 5.844, 18.547], [2.583, 9.241, 18.514], [2.58, 2.454, 18.546], [0.061, 5.877, 18.969], [0.06, 9.185, 18.964], [0.064, 2.476, 18.969], [1.536, 7.539, 19.836], [1.514, 0.8, 19.866], [1.507, 4.162, 19.833], [3.596, 5.841, 20.765], [3.581, 9.211, 20.756], [3.581, 2.476, 20.767], [0.012, 7.536, 21.614], [0.013, 0.807, 21.639], [0.009, 4.147, 21.63], [2.529, 7.522, 22.076], [2.532, 0.803, 22.12], [2.526, 4.171, 22.075], [1.054, 5.845, 22.936], [1.061, 9.193, 22.967], [1.067, 2.488, 22.968], [4.029, 7.544, 23.867], [4.093, 0.805, 23.872], [4.025, 4.136, 23.872], [2.597, 5.841, 24.691], [2.577, 9.287, 24.739], [2.578, 2.39, 24.744], [0.065, 5.84, 25.176], [0.038, 9.182, 25.232], [0.039, 2.496, 25.232]]}, "structure_relaxed_in_r2scan": {"lattice_angstrom": [[5.035, 0.0, 0.0], [0.0, 10.071, 0.0], [0.789, 4.57, 40.712]], "species": ["Ge", "Ge", "Ge", "Ge", "Ge", "Ge", "Ni", "Ni", "Ni", "Ni", "Ni", "Ni", "Ge", "Ge", "Ge", "O", "O", "O", "O", "O", "O", "O", "O", "C", "C", "C", "C", "C", "C", "C", "C", "C", "C", "C", "C", "C", "C", "C", "C", "C", "C", "C", "C", "C", "C", "C", "C", "C", "C", "C", "C", "C", "C", "C", "C", "C", "C", "C", "C", "C", "C", "C", "C", "C", "C", "C", "C", "C", "C", "C", "C", "C", "C", "C", "C", "C", "C", "C", "C", "C", "C", "C", "C", "C", "C", "C", "C", "C", "C", "C", "C", "C", "C", "C", "C", "C", "C", "C", "C", "C", "C", "C", "C", "C", "C", "C", "C", "C", "C", "C", "C", "C", "C", "C", "C", "C", "C", "C", "C", "C", "C", "C", "C", "C", "C", "C", "C", "C", "C", "C", "C", "C", "C", "C", "C", "C", "C", "C", "C", "C", "C", "C", "C", "C", "C", "C", "C", "C", "C", "C", "C", "C", "C", "C", "C", "C", "C", "C", "C", "C", "C", "C", "C", "C", "C", "C", "C", "C", "C", "C", "C", "C", "C", "C", "C", "C", "C", "C", "C", "C", "C", "C", "C", "C", "C", "C", "C", "C", "C", "C", "C", "C", "C", "C", "C", "C", "C", "C", "C", "O", "O", "O", "O", "O", "O", "O", "O", "Ni", "Ni", "Ni", "Ni", "Ni", "Ni", "Ge", "Ge", "Ge", "Ge", "Ge", "Ge", "Ni", "Ni", "Ni", "Ni", "Ni", "Ni", "Ge", "Ge", "Ge", "Ge", "Ge", "Ge", "Ni", "Ni", "Ni", "Ni", "Ni", "Ni", "Ge", "Ge", "Ge", "Ge", "Ge", "Ge", "Ni", "Ni", "Ni", "Ni", "Ni", "Ni", "Ge", "Ge", "Ge", "Ge", "Ge", "Ge", "Ni", "Ni", "Ni", "Ni", "Ni", "Ni"], "cartesian_positions_angstrom": [[0.806, 9.624, -14.791], [0.806, 2.977, -14.787], [0.613, 6.3, -14.563], [2.719, 4.712, -13.66], [2.722, 7.888, -13.662], [2.808, 1.266, -13.704], [4.243, 9.56, -13.155], [4.243, 3.042, -13.152], [4.205, 6.296, -12.705], [1.687, 9.665, -12.552], [1.688, 2.934, -12.55], [1.584, 6.302, -12.374], [0.134, 1.265, -12.074], [4.984, 8.174, -11.427], [4.983, 4.424, -11.421], [1.241, 8.728, -10.177], [1.238, 3.864, -10.172], [3.771, 8.756, -10.152], [3.77, 3.838, -10.148], [-0.005, 1.253, -9.744], [2.514, 1.259, -9.691], [-0.007, 6.296, -9.654], [2.505, 6.293, -9.659], [1.268, 1.256, -8.885], [3.76, 1.261, -8.884], [0.834, 3.794, -8.878], [0.834, 8.792, -8.884], [4.196, 8.797, -8.875], [4.196, 3.796, -8.871], [3.761, 6.299, -8.828], [1.272, 6.295, -8.827], [1.217, 2.523, -8.042], [3.818, 10.065, -8.037], [1.219, 10.059, -8.043], [3.814, 2.528, -8.036], [1.215, 7.559, -8.0], [3.816, 5.036, -8.0], [1.219, 5.031, -8.003], [3.813, 7.562, -7.998], [2.518, 10.042, -7.177], [2.515, 2.548, -7.173], [2.514, 7.582, -7.149], [2.518, 5.01, -7.151], [-0.002, 2.491, -7.097], [5.036, 0.031, -7.096], [-0.004, 7.522, -7.067], [0.001, 5.066, -7.068], [2.517, 1.258, -6.276], [2.516, 6.295, -6.253], [2.517, 3.776, -6.247], [2.516, 8.818, -6.247], [5.034, 8.815, -6.222], [5.033, 3.774, -6.219], [5.035, 1.262, -6.209], [0.001, 6.293, -6.184], [1.268, 1.26, -5.348], [3.766, 1.258, -5.347], [1.261, 3.775, -5.342], [1.26, 8.818, -5.343], [3.773, 8.814, -5.342], [3.772, 3.772, -5.34], [3.766, 6.294, -5.334], [1.269, 6.296, -5.331], [1.265, 10.074, -4.453], [3.77, -0.0, -4.454], [1.263, 5.036, -4.45], [3.771, 2.514, -4.453], [1.264, 2.516, -4.454], [3.772, 5.034, -4.45], [1.265, 7.558, -4.45], [3.77, 7.553, -4.45], [2.518, 7.553, -3.561], [2.518, 0.0, -3.561], [2.518, 2.518, -3.561], [2.518, 5.036, -3.561], [0.0, 7.553, -3.561], [0.0, 0.0, -3.561], [0.0, 2.518, -3.561], [5.036, 5.036, -3.561], [2.518, 8.812, -2.67], [2.518, 1.259, -2.67], [2.518, 3.777, -2.67], [2.518, 6.294, -2.67], [0.0, 8.812, -2.67], [0.0, 1.259, -2.67], [5.036, 3.777, -2.67], [5.036, 6.294, -2.67], [3.777, 6.294, -1.78], [3.777, 8.812, -1.78], [3.777, 1.259, -1.78], [3.777, 3.777, -1.78], [1.259, 6.294, -1.78], [1.259, 8.812, -1.78], [1.259, 1.259, -1.78], [1.259, 3.777, -1.78], [3.777, 7.553, -0.89], [3.777, 10.071, -0.89], [3.777, 2.518, -0.89], [3.777, 5.036, -0.89], [1.259, 7.553, -0.89], [1.259, 10.071, -0.89], [1.259, 2.518, -0.89], [1.259, 5.036, -0.89], [0.0, 5.036, 0.0], [0.0, 7.553, 0.0], [0.0, 0.0, 0.0], [0.0, 2.518, 0.0], [2.518, 5.036, 0.0], [2.518, 7.553, 0.0], [2.518, 0.0, 0.0], [2.518, 2.518, 0.0], [0.0, 6.294, 0.89], [0.0, 8.812, 0.89], [0.0, 1.259, 0.89], [5.036, 3.777, 0.89], [2.518, 6.294, 0.89], [2.518, 8.812, 0.89], [2.518, 1.259, 0.89], [2.518, 3.777, 0.89], [1.259, 3.777, 1.78], [1.259, 6.294, 1.78], [1.259, 8.812, 1.78], [1.259, 1.259, 1.78], [3.777, 3.777, 1.78], [3.777, 6.294, 1.78], [3.777, 8.812, 1.78], [3.777, 1.259, 1.78], [1.259, 5.036, 2.67], [1.259, 7.553, 2.67], [1.259, 0.0, 2.67], [1.259, 2.518, 2.67], [3.777, 5.036, 2.67], [3.777, 7.553, 2.67], [3.777, 0.0, 2.67], [3.777, 2.518, 2.67], [2.518, 2.518, 3.561], [2.518, 5.036, 3.561], [2.518, 7.553, 3.561], [2.518, 0.0, 3.561], [5.036, 2.518, 3.561], [5.036, 5.036, 3.561], [5.036, 7.553, 3.561], [0.0, 0.0, 3.561], [-0.002, 8.813, 4.451], [2.519, 6.291, 4.45], [5.035, 6.295, 4.452], [5.038, 3.775, 4.452], [2.515, 1.258, 4.452], [0.0, 1.258, 4.452], [2.52, 8.814, 4.452], [2.516, 3.78, 4.451], [1.258, 8.819, 5.34], [3.778, 8.813, 5.344], [1.261, 6.298, 5.342], [1.257, 1.259, 5.345], [3.776, 3.776, 5.34], [1.261, 3.776, 5.345], [3.776, 1.262, 5.342], [3.776, 6.293, 5.34], [3.776, 7.551, 6.226], [1.261, 5.036, 6.234], [1.26, 10.074, 6.241], [1.26, 7.56, 6.226], [3.781, 5.035, 6.233], [3.776, 2.52, 6.231], [3.777, 10.075, 6.237], [1.258, 2.518, 6.234], [-0.001, 7.532, 7.114], [-0.002, -0.001, 7.119], [2.523, 5.036, 7.112], [2.519, 7.57, 7.116], [2.52, 2.502, 7.121], [5.032, 2.539, 7.121], [0.003, 5.039, 7.14], [2.519, 10.072, 7.144], [-0.002, 8.776, 7.975], [5.032, 1.293, 7.981], [2.523, 6.328, 7.977], [2.522, 3.745, 7.982], [-0.002, 6.27, 8.046], [2.516, 1.238, 8.049], [2.521, 8.834, 8.042], [5.037, 3.806, 8.048], [1.222, 8.809, 8.897], [1.302, 6.294, 8.897], [1.218, 1.248, 8.91], [3.816, 8.826, 8.912], [3.741, 6.287, 8.918], [1.298, 3.784, 8.909], [3.813, 1.256, 8.919], [3.746, 3.786, 8.923], [1.245, 7.551, 9.736], [3.792, 7.557, 9.736], [1.25, 2.518, 9.749], [1.662, 5.044, 9.755], [3.785, 2.519, 9.753], [0.848, 10.056, 9.758], [3.362, 5.036, 9.791], [4.184, 10.074, 9.791], [0.001, 7.509, 10.57], [2.526, 2.494, 10.578], [2.528, 7.585, 10.581], [0.009, 2.552, 10.605], [1.227, 5.024, 11.01], [1.274, 0.031, 11.012], [3.806, 0.056, 11.08], [3.738, 4.979, 11.085], [2.498, 9.175, 12.257], [2.449, 5.706, 12.345], [0.059, 9.626, 12.537], [0.021, 5.794, 12.495], [2.61, 2.528, 12.56], [0.07, 2.358, 12.79], [1.32, 7.55, 13.519], [1.354, 4.134, 13.661], [1.606, 0.807, 13.692], [3.683, 9.137, 14.314], [3.641, 5.894, 14.358], [3.626, 2.495, 14.593], [5.047, 0.78, 15.416], [-0.009, 7.506, 15.463], [5.014, 4.211, 15.522], [2.527, 7.566, 15.741], [2.554, 0.688, 15.879], [2.527, 4.253, 15.832], [1.088, 5.893, 16.757], [1.038, 9.168, 16.756], [1.124, 2.476, 16.719], [3.997, 7.521, 17.653], [4.08, 0.802, 17.658], [4.018, 4.141, 17.7], [2.57, 5.822, 18.535], [2.569, 9.232, 18.509], [2.568, 2.44, 18.548], [0.046, 5.848, 19.005], [0.042, 9.189, 19.036], [0.047, 2.465, 19.019], [1.541, 7.522, 19.838], [1.538, 0.797, 19.892], [1.522, 4.145, 19.848], [3.562, 5.832, 20.779], [3.542, 9.201, 20.789], [3.557, 2.464, 20.802], [0.006, 7.53, 21.597], [0.006, 0.787, 21.621], [0.003, 4.146, 21.619], [2.52, 7.506, 22.098], [2.527, 0.792, 22.182], [2.518, 4.163, 22.103], [1.016, 5.84, 22.936], [1.038, 9.177, 22.972], [1.04, 2.481, 22.963], [4.021, 7.54, 23.873], [4.135, 0.796, 23.878], [4.019, 4.131, 23.88], [2.574, 5.837, 24.665], [2.554, 9.342, 24.738], [2.554, 2.324, 24.737], [0.048, 5.837, 25.196], [0.016, 9.157, 25.25], [0.016, 2.508, 25.244]]}}], "notes_on_the_results": {"notes": ["the search could add or remove atoms at the chemical potentials given, as if from a reservoir, and the interface energy includes what that gained; had the two crystals been their only source, with pure elements left over, the same cells would give −0.58 J/m², or less if those elements reacted in turn"]}, "run_times": ["structure search with the learned potential PET-MAD, 2 runs (136 to 261 atoms): 1,225 to 1,876 s each on 16 vCPUs (AMD EPYC).", "r²SCAN relaxation in our DFT code (261 atoms): 704 s on 16 vCPUs (AMD EPYC).", "r²SCAN single point in our DFT code (261 atoms): 6,435 s on 16 vCPUs (Intel Xeon)."]}